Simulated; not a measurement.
{"formula": "TlHg3Sb2Br3", "space_group": "Pbcm", "property": "spin–orbit splittings at the band edges", "method": {"name": "r²SCAN with spin–orbit coupling", "program": "dft", "known_error": "In our tests on 11 semiconductors with no atom heavier than tellurium, r²SCAN's split-off energies were typically 5% under the measured ones (in Carrier and Wei, arXiv:cond-mat/0403409), while its gaps are usually too narrow, and its spin splittings have had only one test against measurement (Sakano et al., arXiv:1205.3005)."}, "notes": ["The bands, and so the gap, were made self-consistent with spin–orbit coupling, with no atom moved.", "The crystal has an inversion, which with time reversal keeps every level twofold, so no band's spins are split.", "Coordinates of k are in the reciprocal axes of the conventional cell.", "The remaining notes are on the crystal's structure and ground state.", "Without spin–orbit coupling, the gap in r²SCAN+rVV10 of a halide of Tl or Pb is typically about 10% too narrow."], "values": {"r²SCAN_gap_without_the_coupling_eV": 1.15, "r²SCAN_gap_with_the_coupling_eV": 1.2, "valence_top_at": "Γ", "conduction_bottom_at": "near k = (0.23, 0, 0)", "valence_spin_splitting_meV": 0, "valence_spin_splitting_coefficient_α_eV_Å": 0, "conduction_spin_splitting_meV": 0, "conduction_spin_splitting_coefficient_α_eV_Å": 0}, "structure": {"cell": {"a": 6.626, "b": 13.177, "c": 13.145}, "sites": [["Tl", "4d", 0.0088, 0.2465, 0.25], ["Hg", "4a", 0, 0, 0], ["Hg", "4c", 0.4625, 0.25, 0], ["Hg", "4d", 0.4612, 0.4866, 0.25], ["Sb", "8e", 0.3704, 0.0597, 0.5563], ["Br", "4c", 0.8987, 0.25, 0], ["Br", "4d", 0.1023, 0.9954, 0.25], ["Br", "4d", 0.4625, 0.7057, 0.25]], "relaxed_in": "r²SCAN+rVV10", "starting_structure": "a measured one from the Crystallography Open Database"}, "ground_state": {"method": "r²SCAN+rVV10", "program": "dft", "energy_above_hull_meV_per_atom": 0, "magnetic_order": "none"}, "notes_on_the_results": {"notes": ["Without the coupling, neither edge is a threefold level that lies clear of the other bands, so no split-off energy is given."]}, "run_times": {"this_property": ["r²SCAN single point (36 atoms, 8 k-points): 19 s on 4 vCPUs (AMD EPYC).", "r²SCAN single point (36 atoms, 32 k-points): 23 s on 16 vCPUs (AMD EPYC).", "r²SCAN single point with band energies, 2 runs (36 atoms, 8 k-points): 30 s (bands at 18 k-points) and 38 s (bands at 40 k-points) on 16 vCPUs (AMD EPYC).", "r²SCAN+SOC single point with band energies (36 atoms, 8 k-points, with a search for the band edges over many further k-points): 62 s on 16 vCPUs (AMD EPYC).", "Together these used 42 vCPU-minutes."]}}